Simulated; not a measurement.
{"formula": "CrSe3", "space_group": "P2_1/m", "property": "refractive index and optical absorption", "method": {"name": "r²SCAN+rVV10 by independent particles, moved to HSE06's gap, without excitons, local fields, phonons or spin–orbit coupling", "program": "dft", "known_error": "We have no test on magnets, and in our tests on 54 other crystals with direct gaps over 1.2 eV, it missed the refractive index measured below the gap by 3% on average."}, "notes": ["HSE06 can open a false gap in a magnetic chalcogenide, pnictide or intermetallic compound of V, Cr, Fe, Co or Ni that is really a metal, or make a real gap far too wide: in one of our tests three times the measured one.", "The onsets share the error of HSE06's gap. In our tests on 44 magnetic insulators of 3d metals, HSE06 missed the measured gap, mostly an edge of absorption, by 0.7 eV on average, and was usually too wide.", "The remaining notes are on the crystal's structure and ground state.", "r²SCAN+rVV10 can choose the wrong magnetic order, or give one to a crystal that really has none."], "caution": "Some of these results are doubtful; see the notes after them.", "structure": {"cell": {"a": 6.919, "b": 3.477, "c": 7.61, "beta": 96.18}, "sites": [["Cr", "2e", 0.2029, 0.25, 0.1419], ["Se", "2e", 0.5377, 0.25, 0.7392], ["Se", "2e", 0.8369, 0.25, 0.0944], ["Se", "2e", 0.8294, 0.25, 0.6175]], "relaxed_in": "r²SCAN+rVV10", "starting_structure": "a calculated one from the Open Quantum Materials Database"}, "values": {"refractive_index_at_long_wavelengths": 3.4, "electronic_permittivity": 11.5, "refractive_index_at_589_nm": 3.74, "refractive_index_at_589_nm_by_polarisation": {"at 28° from c": 3.4, "along b": 3.74, "at 34° from a": 4.06}, "birefringence_at_long_wavelengths": 0.467, "birefringence_at_589_nm": 0.663, "abbe_number": null, "onset_of_direct_absorption_at_1_per_μm_eV": 1.14, "onset_above_band_gap_eV": 0.8, "onset_of_direct_absorption_at_10_per_μm_eV": 1.24, "direct_absorption_at_589_nm_per_μm": 17, "efficiency_of_an_ideal_solar_cell_0.5_μm_thick_by_direct_absorption_percent": 4.0}, "ground_state": {"method": "r²SCAN+rVV10", "program": "dft", "energy_above_hull_meV_per_atom": 106, "magnetic_order": "antiferromagnetic", "kind_of_order_is_decided_in_this_method": false}, "notes_on_the_results": {"notes": ["Every transition is moved up by 0.36 eV, which makes the least direct gap 0.59 eV, as in HSE06. The band gap in HSE06 is 0.34 eV, and without phonons nothing is absorbed between the two.", "The transition across r²SCAN+rVV10's least direct gap is forbidden or nearly so: its Kane energy 2|p|²/m is under 0.01 eV. The first transition at that point whose mean Kane energy is 1 eV or more lies 2.49 eV higher.", "Direct absorption that is under 1 per μm, but can still matter in a thick piece, begins at the least direct gap of 0.59 eV.", "Some polarisation reaches 1 per μm at 1.13 eV, and at 1.33 eV all of them do, a spread of 0.20 eV. The first polarisation lies along b and the last at 46° from a, 90° apart.", "Up to 8 eV, the mean ε₂, smoothed by 0.1 eV, has peaks of 4.6 at 1.4 eV and 14 at 3.0 eV.", "Light of 589 nm lies above the direct gap, so the index there is the real part of a complex one, which we haven't tested and which can change fast with the wavelength. The mean index rises by 0.1470 from 656 to 486 nm, for an Abbe number of 18.6, which doesn't count, since the crystal absorbs at or near those wavelengths.", "Sunlight (AM1.5G) offers 68.1 mA/cm² above the band gap of 0.34 eV, of which a film 500 nm thick on a mirror, with no reflection at its front, absorbs 44.2 by direct transitions. With only the radiative loss of a perfect absorber with that gap, a film's efficiency would be 4.0%. That is as uncertain as the absorption near the edge.", "The shift exceeds the gap that it corrects, so the strength of the absorption near the edge is uncertain. Where that absorption is strong, the index is uncertain too, even at long wavelengths. In a magnet one shift for all transitions is crude, and those within an ion's own shell, which colour many such crystals, are missing. Local fields would lower the index and the absorption most for light polarised perpendicular to its chains.", "The remaining notes are on the crystal's structure and ground state.", "The crystal's relaxation moved far from the starting structure.", "Another structure of this formula, one built by analogy with a form of CrTe₃, in space group P2_1/c, lies 102 meV per atom below the crystal.", "The magnetic order is undecided, since the lowest states are too close to rank with confidence.", "Calculated moments can open a gap as narrow as this crystal's in one that is really a metal, as r²SCAN's do in TaSe₂, though a real gap may also be wider."]}, "run_times": {"this_property": ["HSE06 single point with band energies, 5 runs (16 atoms, 18 k-points, spin-polarised): from 47 s (bands at 5 k-points) to 57 s (bands at 6 k-points) on 16 vCPUs, summing to 4.2 min.", "PBEsol+U single point, 2 runs (16 atoms, 15 k-points, spin-polarised): 10 to 13 s each on 4 vCPUs (Intel Xeon).", "PBEsol+U search for the lowest filling of the orbitals (16 atoms, 15 k-points, spin-polarised, light settings): 32 s on 4 vCPUs (Intel Xeon).", "r²SCAN+rVV10 single point with independent-particle optics (16 atoms, 252 k-points, 126-point k-mesh for the optics, 212 bands, k·p interpolation between the k-points, spin-polarised): 1.7 min on 16 vCPUs (AMD EPYC).", "r²SCAN+rVV10 single point with independent-particle optics (16 atoms, 252 k-points, 1 k-point for the optics, 41 empty bands, spin-polarised): 1.9 min on 16 vCPUs (AMD EPYC).", "Together these used 2.1 vCPU-hours."]}}